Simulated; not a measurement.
{"formula": "GeSi", "space_group": "F-43m", "property": "point defect", "of": {"defect": "Y on Ge's site"}, "method": {"name": "DD-RSH-CAM supercell at one k-point, with the atoms relaxed from where r²SCAN left them after a search in PBEsol, and corrected for its size, with r²SCAN's changes of energy in a larger supercell of 256 atoms", "program": "VASP 6.6.1, with our DFT code for the band gap and the permittivities, our DFT code for the step to the valence-band top, and pydefect 0.10.1 for the correction", "known_error": "This sort of defect wasn't checked systematically, but donors' levels deeper than 0.1 eV were 0.4 eV from measured ones on average, and anion vacancies' 0.2 eV; those tests had no larger supercell and no relaxation in the hybrid. This method failed a later check on impurities of many sorts, though it would have passed without the cases in Ge. It missed 6 of 24 measured levels, and we allowed at most a fifth. With each missed one put at a band edge, it was off by 19% of the gap on average, and a guess of mid-gap by 28%. That leaves out 82 more, which it hadn't settled or hadn't been run for. Of the 17 in hosts other than Ge it missed 3, and was off by 14%, against that guess's 25%. Any check of this hybrid's levels against measurement, here or in the notes, used r²SCAN's step from the supercell's highest filled level to the valence-band top. None was repeated with the hybrid's own step, which is used here. That step is calculated in our DFT code, and is taken to be the same in VASP. None of our checks against measurement used the larger supercell that is used here, or its k-point."}, "notes": ["Charges from +1 to −1 were calculated, in a supercell of 54 atoms whose images lie 11.8 Å apart. There, at one mean-value k-point, away from Γ, VASP relaxed ten defect structures with PBEsol, and then, with r²SCAN, the best at each charge that the defect held. A relaxation stops, often at its first step in the second functional, once it is predicted to gain under 4 meV more in the first or 8 meV in the second, and that gain is counted. One that runs out of steps may have up to 50 meV left. The size correction (after Kumagai and Oba) uses a static permittivity of 13.0."], "caution": "Some of these results are doubtful; see the notes after them.", "values": {"host_band_gap_eV": 1.01, "stable_charges": [1, 0, -1], "transition_levels": [{"charges": "+1/0", "above_valence_band_eV": 0.18, "below_conduction_band_eV": 0.83}, {"charges": "0/-1", "above_valence_band_eV": 0.24, "below_conduction_band_eV": 0.77}]}, "structure": {"cell": {"a": 5.545}, "sites": [["Ge", "4a", 0, 0, 0], ["Si", "4c", 0.25, 0.25, 0.25]], "relaxed_in": "r²SCAN", "starting_structure": "a calculated one from the Materials Project"}, "ground_state": {"method": "r²SCAN", "program": "our DFT code", "energy_above_hull_meV_per_atom": 13, "magnetic_order": "none"}, "notes_on_the_results": {"notes": ["VASP then relaxed the perfect cell and three of the defect's structures in DD-RSH-CAM, on the same lattice. The perfect cell's atoms hardly moved. The valence-band top is the perfect cell's highest level, moved by DD-RSH-CAM's own step from its k-point to the true top, and the gap of 1.0 eV is DD-RSH-CAM's by our DFT code. The step from the perfect cell's highest filled level to the valence-band top is 0.23 eV, by two DD-RSH-CAM runs in our DFT code on r²SCAN's structures: the perfect supercell at its one k-point, and the crystal's own cell on a k-mesh. Having only one k-point shifts that level, usually downwards through the exact exchange, and counting the step from it cancels that error. DD-RSH-CAM's share of exact exchange falls from 100% at short range to 8% at long range, which is the inverse of the crystal's electronic permittivity, and is half way between at 0.4 Å.", "With r²SCAN, VASP also relaxed the states that come within 1 eV of being stable in a larger supercell, of 256 atoms whose images lie 19.2 Å apart, and corrected them likewise. That changed their energies by +0.87 eV at +1, +0.63 eV at 0 and +0.38 eV at −1. That cell is body-centred cubic, and its one k-point, the zone's corner P, at (¼, ¼, ¼), keeps the whole symmetry of a tetrahedral site. The first cell's k-point doesn't, and so it splits degenerate levels, and can lower a defect's energy and distort it falsely. So a distortion that is described here may be partly or wholly false. DD-RSH-CAM wasn't run in that cell, and its energies at those charges are given the same changes. A still larger cell might move a level by up to as much again, either way.", "The structure changes from the first supercell to the larger, by about 0.3 Å at a charge of +1 and 0.5 Å at a charge of 0. So that change of energy includes a change of form, which the hybrid may not share, and the levels beside such a charge are less sure.", "As the Fermi level rises through the gap, the defect's charge goes from +1 to 0, then −1. (+1/0) lies 0.18 eV above the valence-band top and 0.83 eV below the conduction-band bottom. (0/−1) lies 0.24 eV above the valence-band top and 0.77 eV below the conduction-band bottom.", "Counting from the valence-band top, the study from r²SCAN's energies, in HSE06's gap of 1.1 eV, has (+1/0) at 0.19 eV; (0/−1) at 0.29 eV. That puts (+1/0) 0.91 eV and (0/−1) 0.80 eV below HSE06's conduction-band bottom. Not all of that study's levels are settled.", "At a charge of −1, it has 4 Si at 2.74 to 2.90 Å and 3 Ge at 3.11 to 3.30 Å, where Ge had 4 Si at 2.40 Å, and lies 1.1 Å off the site, and one Si atom has moved 1.5 Å away from the defect's site. At a charge of 0, with one unpaired electron and 59% of the atoms' spin on two Si, one Y and two Ge, it has 4 Si at 2.72 to 2.86 Å and 2 Ge at 3.18 Å, where Ge had 4 Si at 2.40 Å, and lies 1.1 Å off the site, and one Si atom has moved 1.3 Å away from the defect's site. At a charge of +1, it has 4 Si at 2.71 to 2.89 Å and 2 Ge at 3.24 Å, where Ge had 4 Si at 2.40 Å, and lies 1.1 Å off the site, and one Si atom has moved 1.1 Å away from the defect's site.", "The defect's own relaxation in DD-RSH-CAM gained 0.02 eV at +1, 0.01 eV at 0 and 0.01 eV at −1.", "No figures are given for its capture of an electron at a charge of 0, since the atoms' relaxation between the two charges was calculated only in the first supercell, whose k-point can distort them falsely.", "At a charge of +1 and 0 the larger supercell changed the energy by far more than is usual, which may come from the first cell's k-point or from a change of structure, so the energies and levels there are less sure. Only the nearest neighbours are listed, so longer bonds may be left out.", "The charge 0 is stable by only 0.03 eV, which is within this method's error, so it may not be stable at all.", "Another form of this crystal is 5 meV per atom lower, so this one may be unstable to a distortion that this supercell can't hold.", "The functionals r²SCAN, HSE06 and DD-RSH-CAM agree that this defect can turn negative (an acceptor level), but not on whether it can also turn positive (a donor level): in r²SCAN it is stable at a charge of 0 and −1; in HSE06 and DD-RSH-CAM at +1, 0 and −1. A level counts here however deep it is, and needn't dope the crystal. In r²SCAN a state at a disputed charge isn't counted, so that difference may not be real. Further charges may be stable in r²SCAN. Of the levels that can be compared, (0/−1) differs most: r²SCAN, HSE06 and DD-RSH-CAM put it 26%, 21% and 24% of the way up their gaps, and differ by 5% of the gap. These results aren't independent: each hybrid starts from r²SCAN's structures and spins and tries no other charge, and r²SCAN takes HSE06's band edges.", "The remaining notes are on the crystal's structure and ground state.", "At its size, the gap in r²SCAN is typically 20 to 40% too narrow, by our tests, and can be under half the real one."]}, "run_times": {"this_property": ["Our DFT code, r²SCAN DFPT permittivity and Born charges with their ground state (2 atoms, 7×7×7 k-mesh, 10×10×10 k-mesh for the density and further k-points of its own for the field's response): 20 s on 4 vCPUs (Intel Xeon Platinum 8488C).", "Our DFT code, RPA@r²SCAN dielectric matrix at one q-point with its ground state (2 atoms, 2×2×2 k-mesh, 383 empty bands, 150 eV screening cutoff): 2 s on 4 vCPUs (AMD EPYC).", "Our DFT code, DD-RSH-CAM single point (2 atoms, 7×7×7 k-mesh): 4 s on 16 vCPUs (AMD EPYC).", "Our DFT code, DD-RSH-CAM's screened stand-in single point with band energies (2 atoms, 7×7×7 k-mesh, bands at 3 k-points): 7 s on 16 vCPUs (AMD EPYC).", "Our DFT code, r²SCAN single point (2 atoms, 6×6×6 k-mesh): 2 s on 4 vCPUs (AMD EPYC 9R05).", "Our DFT code, HSE06 single point with band energies (2 atoms, 7×7×7 k-mesh, bands at 3 k-points): 6 s on 16 vCPUs (AMD EPYC).", "Our DFT code, r²SCAN single point with band energies (2 atoms, 432 k-points, bands at 4 k-points): 3 s on 4 vCPUs (Intel Xeon 6975P-C).", "Our DFT code, r²SCAN DFPT Γ-point phonons, permittivity and Born charges with their ground state (2 atoms, 7×7×7 k-mesh, 10×10×10 k-mesh for the density and further k-points of its own for the field's response): 12 s on 4 vCPUs (Intel Xeon 6975P-C).", "pydefect, finite-size charge corrections, 15 runs: 2 to 3 s each on 4 vCPUs (AMD EPYC), summing to 38 s.", "Our DFT code, DD-RSH-CAM single point of the perfect supercell for the step to the valence-band top (54 atoms, 1 k-point): 11 s on 16 vCPUs (Intel Xeon).", "Our DFT code, DD-RSH-CAM single point with band edges for the step to the valence-band top (2 atoms, 576 k-points): 10 s on 16 vCPUs (Intel Xeon).", "Its runs, timed or not, include those on the perfect crystal, and the semilocal search for the defect's structures."]}}